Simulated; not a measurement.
{"formula": "Sc3Cr2Mn7", "space_group": "C2", "property": "electric field gradients and quadrupole couplings", "method": {"name": "r²SCAN", "program": "dft", "known_error": "In our tests on 74 crystals, none a known magnet or with a U, 83 quadrupole couplings lay typically 10% from the measured ones, but small ones can be far off, and in four salts with nearly degenerate d orbitals Fe's Mössbauer splittings were mostly 1.6 to 3 times too large."}, "notes": ["The gradients are for atoms at rest. Vzz is the tensor's principal value of largest size. A coupling is the size of eQVzz/h, for the isotope's tabulated quadrupole moment Q (Stone, IAEA, INDC(NDS)-0833, 2021). A site's number counts its element's sites in the structure's order.", "The gradients are those of the magnetic state, whose order, uneven filling of the orbitals or slight distortion can give a site a gradient or an asymmetry that the structure's symmetry forbids. Where it makes a site's atoms differ, the largest is given. An NQR line leaves out the hyperfine field of that order, which would split it.", "The remaining notes are on the crystal's structure and ground state.", "r²SCAN puts the magnetic metals Cr, Fe and Co too low in energy beside many of their compounds, so one that has been made can seem unstable, most of all where that element is among its competing phases.", "A non-collinear magnetic order, of which none was calculated, may be lower.", "r²SCAN can give a metal moments that are too large, or that the real one lacks, and can choose the wrong order.", "r²SCAN's large moments on Mn made several metals' volumes over 5% too large in our tests."], "caution": "Some of these results are doubtful; see the notes after them.", "structure": {"cell": {"a": 9.14, "b": 5.245, "c": 8.983, "beta": 109.54}, "sites": [["Sc", "2a", 0, 0, 0], ["Sc", "4c", 0.1439, 0.972, 0.4304], ["Cr", "4c", 0.166, 0.5234, 0.9976], ["Mn", "2b", 0, 0.4943, 0.5], ["Mn", "4c", 0.0791, 0.4559, 0.2431], ["Mn", "4c", 0.1599, 0.2069, 0.749], ["Mn", "4c", 0.1781, 0.7188, 0.7468]], "relaxed_in": "r²SCAN", "starting_structure": "a calculated one from the Alexandria database"}, "values": {"sites": {"Sc1": {"Vzz_1e21_V_per_m2": 1.82, "asymmetry": 0.0, "Vzz_axis": "at 89° to its shortest bond (to Cr)", "isotope": "45Sc", "quadrupole_coupling_size_MHz": 9.66, "highest_NQR_line_MHz": 2.07}, "Sc2": {"Vzz_1e21_V_per_m2": -0.86, "asymmetry": 0.96, "Vzz_axis": "towards a neighbouring Mn", "isotope": "45Sc", "quadrupole_coupling_size_MHz": 4.56, "highest_NQR_line_MHz": 0.88}, "Cr": {"Vzz_1e21_V_per_m2": -2.42, "asymmetry": 0.95, "isotope": "53Cr", "quadrupole_coupling_size_MHz": 8.79, "highest_NQR_line_MHz": 5.02}, "Mn1": {"Vzz_1e21_V_per_m2": -2.32, "asymmetry": 0.43, "isotope": "55Mn", "quadrupole_coupling_size_MHz": 18.5, "highest_NQR_line_MHz": 5.38}, "Mn2": {"Vzz_1e21_V_per_m2": -3.39, "asymmetry": 0.8, "isotope": "55Mn", "quadrupole_coupling_size_MHz": 27.0, "highest_NQR_line_MHz": 7.39}, "Mn3": {"Vzz_1e21_V_per_m2": 3.35, "asymmetry": 0.86, "isotope": "55Mn", "quadrupole_coupling_size_MHz": 26.7, "highest_NQR_line_MHz": 7.23}, "Mn4": {"Vzz_1e21_V_per_m2": 3.88, "asymmetry": 0.65, "isotope": "55Mn", "quadrupole_coupling_size_MHz": 30.9, "highest_NQR_line_MHz": 8.68}}}, "ground_state": {"method": "r²SCAN", "program": "dft", "energy_above_hull_meV_per_atom": 72, "magnetic_order": "antiferromagnetic"}, "notes_on_the_results": {"notes": ["At Cr, Mn1, Mn2, Mn3 and Mn4, a coarser mesh of k-points may change the gradient by up to a quarter, or by 0.04 × 10²¹ V/m² where it is small.", "Where the asymmetry is near 1, Vzz's sign and axis say little.", "The remaining notes are on the crystal's structure and ground state.", "The crystal's relaxation began in space group R-3m with 12 atoms in the primitive cell, and didn't keep that symmetry."]}, "run_times": {"this_property": ["r²SCAN single point with electric field gradients, 2 runs (24 atoms, spin-polarised): 5.0 min (240 k-points) and 18 min (432 k-points) on 16 vCPUs (Intel Xeon)."]}}